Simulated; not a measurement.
{"formula": "Y6CSe2S3", "space_group": "C2/m", "property": "relaxed structure and formation energy", "method": {"name": "r²SCAN", "program": "dft", "known_error": "On compounds other than oxides and halides in our tests, it missed measured formation enthalpies by 0.06 eV per atom and volumes by 1.6% on average. Its competing phases and elements may have used any of our builds. Put on one zero, their energies agreed within 0.13 meV per atom in nine of ten, but about one magnetic run in fifty ended in another state."}, "notes": ["A learned potential took the relaxation's first steps, and DFT finished it. No distortion of lower symmetry was looked for, except any that an order of spins or orbitals brings, so the crystal may be unstable against one.", "The hull is built from a list of measured and predicted phases of these elements, in the same method. Most of those were relaxed by a learned potential and then loosely by DFT, which in a few left the potential's cell as it was.", "In our tests the cohesive energies of 22 transition metals missed by 0.4 eV per atom on average, and a compound carries its elements' errors in proportion.", "The states at the Fermi level are averaged over about 0.1 eV.", "A label such as Y1 counts that element's sites, in the structure's order.", "The formation energy is relative to hcp Y (ferromagnetic in r²SCAN, unlike the real metal; the moments lower that metal by about 40 meV per Y atom), graphite, trigonal Se and orthorhombic S₈.", "Our list of phases has no other structure of this formula, so none was compared."], "values": {"formation_energy_eV_per_atom": -1.957, "energy_above_hull_meV_per_atom": 28, "cohesive_energy_eV_per_atom": 5.81, "band_gap_eV": 0.0, "states_at_fermi_level_per_eV_per_atom": 0.24, "unenhanced_sommerfeld_coefficient_mJ_per_K2_per_mol_of_atoms": 0.55, "density_g_per_cm3": 5.13, "volume_Å3_per_atom": 21.55, "magnetic_order": "none", "dimensions_of_bonding": 3, "is_polar": false, "nearest_neighbours_Å": {"Y–C": 2.46, "Y–S": 2.66, "Y–Se": 2.86}, "neighbours": {"Y1": "1 C at 2.46 Å, 3 S (2 at 2.73 and 1 at 3.11 Å), 2 Se at 2.87 Å and 4 Y (2 at 3.52 and 2 at 3.59 Å) [YCS₃Se₂ octahedron, uneven bonds, angles 81 to 99°]", "Y2": "3 S (1 at 2.66 and 2 at 2.71 Å) and 3 Se (2 at 2.86 and 1 at 2.91 Å) [YS₃Se₃ octahedron, angles 84 to 97°]", "Y3": "2 C at 2.57 Å (98° apart), 3 S (1 at 2.83 and 2 at 2.99 Å), 1 Se at 2.90 Å and 5 Y (1 at 3.39, 2 at 3.52 and 2 at 3.59 Å) [YC₂S₃Se octahedron, angles 81 to 98°]", "C": "6 Y (2 at 2.46 and 4 at 2.57 Å)", "Se": "6 Y at 2.86 to 2.91 Å", "S1": "6 Y (2 at 2.66 and 4 at 2.99 Å, the nearest two 180° apart)", "S2": "6 Y at 2.71 to 3.11 Å"}, "lowest_mixture_of_other_formulas": [{"formula": "Y6CSe3S2", "space_group": "C2/m", "share_of_atoms": 0.667, "formation_energy_eV_per_atom": -1.947, "structure_is_from": "Alexandria"}, {"formula": "Y6CS5", "space_group": "C2/m", "share_of_atoms": 0.333, "formation_energy_eV_per_atom": -2.061, "structure_is_from": "Alexandria"}], "energy_above_that_mixture_meV_per_atom": 28}, "structure": {"cell": {"a": 17.248, "b": 3.871, "c": 7.938, "beta": 102.57}, "sites": [["Y", "4i", 0.1459, 0, 0.0643], ["Y", "4i", 0.1578, 0, 0.5954], ["Y", "4i", 0.4984, 0, 0.2124], ["C", "2a", 0, 0, 0], ["Se", "4i", 0.3305, 0, 0.663], ["S", "2c", 0, 0, 0.5], ["S", "4i", 0.3307, 0, 0.1621]], "relaxed_in": "r²SCAN", "before_relaxation": {"source": "a calculated one from the Alexandria database", "space_group": "C2/m", "cell": {"a": 17.34, "b": 3.877, "c": 7.958, "beta": 102.51}, "sites": [["Y", "4i", 0.1452, 0, 0.0641], ["Y", "4i", 0.1568, 0, 0.5955], ["Y", "4i", 0.4985, 0, 0.2132], ["C", "2a", 0, 0, 0], ["Se", "4i", 0.33, 0, 0.6629], ["S", "2c", 0, 0, 0.5], ["S", "4i", 0.3309, 0, 0.1614]]}}, "notes_on_the_results": {"notes": ["Through its 1 C, 2 Se and 3 S, Y1 shares edges with 12 Y, and corners with 6 Y (Y–C/S/Se–Y 168 to 180°). Through its 3 Se and 3 S, Y2 shares edges with 12 Y, and corners with 6 Y (Y–S/Se–Y 168 to 180°). Through its 2 C, 1 Se and 3 S, Y3 shares edges with 12 Y, and corners with 6 Y (Y–C/Se/S–Y 171 to 180°).", "No lower state came from starting with parallel spins."]}, "run_times": {"relaxation_and_ground_state": ["The learned potential PET-MAD, first guess at the structure, which DFT may not use (12 atoms): 10 s on 4 vCPUs (AMD EPYC).", "r²SCAN single point, 2 runs (12 atoms): 14 s (36 k-points, spin-polarised) and 15 s (144 k-points, light settings) on 4 vCPUs (AMD EPYC).", "r²SCAN single point, 3 runs (12 atoms): from 8 s (144 k-points, spin-polarised, light settings) to 14 s (405 k-points) on 16 vCPUs (AMD EPYC), summing to 34 s.", "r²SCAN relaxation, 2 runs (12 atoms): 13 s (160 k-points, 5 steps) and 19 s (405 k-points, 4 steps) on 16 vCPUs (AMD EPYC).", "r²SCAN single point with band energies (12 atoms, 200 k-points, bands at 282 k-points): 16 s on 16 vCPUs (AMD EPYC).", "Together these used 24 vCPU-minutes."]}}